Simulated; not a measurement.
{"material": "amorphous Si₅₀B₃₉Ge₁₁ oxide", "family": "silicate glasses and oxynitrides", "design": {"base": "Si", "second": "Ge", "second_percent": 11, "third": "B", "third_percent": 39, "fourth": null, "fourth_percent": 0, "nitrogen": 0}, "nominal_atomic_percent": {"B": 13.9, "Ge": 3.92, "O": 64.35, "Si": 17.83}, "method": "One cell of this glass, which learned potentials quenched from the melt and DFT then relaxed. One cell's values scatter about the glass's. Springs kept the hot anions from pairing. So fast a quench leaves more disorder than a real glass has, and the composition may really crystallise or unmix. VASP then calculated the cells in r²SCAN+rVV10 at one k-point, without spin. A learned potential proposes how the ions follow a strain or a field, and directions in which it slides are pinned. That can leave one cell's modulus a fifth too high. The moduli are Voigt's averages, an upper bound. Neighbours are counted within 1.32 times the cation's usual distance to its three nearest anions, and their means are over the cations. The mean bond length averages each kind of bond's median. The formation energy is from the elements' crystals and molecules, with no correction. The electrons' responses are plain r²SCAN's. The spectrum is of independent electrons on a finer mesh, with the empty bands raised by HSE06's shift. Tauc's line is fitted where α is 30,000 to 200,000 per cm, and no gap is given where it ends well below the cells' lowest transitions. The index is at 633 nm, from ε∞ in a finite field, with that spectrum's dispersion.", "check_against_measurements": {"summary": "Against measurements on dense films and bulk glasses of oxides and oxynitrides, this method's mean error, and its root-mean-square error in a change, were: density 1% low and 5% (45 cases); Young's modulus 18% low and 21% (29 cases); index 1% high and 3% (34 cases); dielectric constant κ 3% low and 37% (76 cases); Tauc gap 13% low and 23% (31 cases, and 1 with no value). Over amorphous materials of all sorts, they were 1% high and 2% for 50 bond lengths, and 1% high and 13% for 53 coordination numbers. No formation energy or thermal conductivity was compared.", "properties": {"density": {"bar": "met", "least_change_taken_as_resolved": "12%"}, "Young's modulus": {"bar": "missed, with an error in a change of 21% (23% among films), against a bar of 11% and 64% for predicting no change", "least_change_taken_as_resolved": "26%"}, "refractive index": {"bar": "missed, with an error in a change of 4.1% among films, against a bar of 3.5% and 19% for predicting no change", "least_change_taken_as_resolved": "7%"}, "dielectric constant κ": {"bar": "missed, with an error in a change of 37% (45% among films), against a bar of 15% and 90% for predicting no change", "least_change_taken_as_resolved": "57%"}, "Tauc gap": {"bar": "missed, with an error in a change of 23%, against a bar of 9% and 39% for predicting no change", "least_change_taken_as_resolved": "26%"}, "mean bond length": {"bar": "missed, with an error in a change of 2.7% among films, against a bar of 2% and 22% for predicting no change", "least_change_taken_as_resolved": "4%"}, "mean coordination number": {"bar": "missed, with an error in a change of 13% (15% among films), against a bar of 10% and 69% for predicting no change", "least_change_taken_as_resolved": "17%"}}}, "atoms_in_the_cell": {"B": 14, "Ge": 4, "O": 65, "Si": 18}, "density_g_per_cm3": 2.363, "youngs_modulus_gpa": 42.575, "mean_coordination": 3.611, "mean_bond_length_angstrom": 1.554, "formation_energy_ev_per_atom": -2.663, "static_dielectric_constant": 4.012, "refractive_index": 1.497, "tauc_gap_ev": 6.465, "bulk_modulus_gpa": 41.637, "shear_modulus_gpa": 16.011, "electronic_dielectric_constant": 2.217, "hse06_gap_between_levels_at_gamma_ev": 6.559, "failures": [], "structure_from_the_learned_potential": {"cubic_cell_side_angstrom": 11.159, "positions_angstrom": {"B": [[9.08, 6.674, 3.742], [3.861, 9.797, 3.874], [8.844, 2.404, 6.865], [2.378, 5.077, 2.252], [4.439, 1.108, 3.251], [6.542, 5.224, 7.212], [11.088, 2.323, 1.499], [9.814, 7.56, 1.32], [7.339, 5.609, 0.368], [1.013, 9.732, 1.951], [2.009, 6.524, 5.746], [2.134, 1.714, 5.305], [5.115, 3.141, 7.395], [3.727, 4.504, 5.938]], "Ge": [[5.995, 3.428, 0.953], [8.051, 1.583, 11.112], [3.635, 10.81, 6.331], [9.743, 10.482, 3.516]], "O": [[9.026, 8.566, 0.83], [8.673, 5.305, 0.442], [4.567, 4.46, 4.848], [3.941, 7.131, 8.954], [10.978, 4.832, 10.507], [5.599, 8.462, 7.35], [0.948, 1.024, 5.345], [2.311, 1.772, 0.033], [9.087, 2.847, 10.412], [2.133, 7.198, 4.581], [6.292, 8.057, 9.809], [6.706, 10.777, 8.261], [9.811, 1.016, 3.889], [6.126, 6.005, 8.22], [3.593, 1.625, 2.315], [10.872, 3.236, 4.622], [6.503, 9.353, 0.918], [1.086, 6.936, 6.664], [2.741, 5.423, 6.072], [5.485, 4.137, 2.465], [9.853, 1.558, 6.499], [10.28, 3.424, 1.462], [8.576, 7.646, 4.555], [0.715, 9.236, 7.939], [7.921, 1.909, 7.705], [7.293, 2.317, 1.362], [7.302, 5.715, 6.193], [11.028, 1.327, 0.56], [1.332, 4.861, 3.137], [3.068, 9.804, 5.011], [3.052, 10.434, 7.918], [4.315, 7.787, 0.295], [6.244, 3.896, 7.253], [5.253, 1.933, 3.973], [10.918, 10.126, 2.302], [1.515, 8.557, 2.411], [4.483, 10.913, 3.411], [1.69, 10.525, 1.062], [4.632, 2.723, 0.178], [2.776, 4.058, 1.434], [10.873, 7.162, 0.549], [7.745, 9.464, 6.228], [5.358, 10.692, 6.099], [10.072, 9.696, 5.028], [2.256, 2.884, 4.6], [8.198, 10.176, 2.778], [11.085, 6.989, 9.036], [3.242, 1.284, 5.927], [6.731, 1.513, 9.998], [9.661, 6.967, 2.547], [6.479, 4.68, 11.01], [9.81, 7.925, 6.94], [6.843, 6.783, 0.853], [1.12, 0.001, 9.708], [2.95, 6.308, 2.236], [2.411, 8.959, 9.993], [3.917, 3.661, 7.01], [3.96, 8.603, 3.205], [7.087, 3.651, 4.488], [5.256, 1.868, 7.87], [1.991, 6.473, 10.633], [8.871, 3.678, 6.364], [0.878, 2.268, 2.481], [9.012, 5.373, 4.177], [8.508, 11.098, 0.3]], "Si": [[0.109, 7.764, 7.631], [5.572, 3.53, 3.967], [0.364, 6.377, 10.462], [1.237, 0.57, 0.059], [5.941, 7.994, 0.232], [6.386, 9.829, 6.991], [2.644, 7.641, 3.123], [6.657, 1.23, 8.424], [8.103, 4.611, 5.288], [3.156, 7.565, 10.309], [10.634, 1.692, 5.106], [1.821, 9.956, 8.867], [8.047, 9.806, 1.197], [5.484, 7.424, 8.566], [9.725, 4.101, 0.084], [9.036, 8.651, 5.725], [1.009, 3.385, 3.674], [3.276, 2.562, 1.036]]}}, "structure_relaxed_by_dft": {"cubic_cell_side_angstrom": 11.177, "positions_angstrom": {"B": [[9.124, 6.685, 3.742], [3.866, 9.813, 3.883], [8.846, 2.397, 6.859], [2.389, 5.083, 2.249], [4.444, 1.113, 3.248], [6.558, 5.235, 7.22], [11.096, 2.324, 1.516], [9.835, 7.582, 1.32], [7.338, 5.616, 0.383], [1.018, 9.732, 1.956], [2.007, 6.536, 5.743], [2.153, 1.729, 5.309], [5.111, 3.146, 7.402], [3.723, 4.501, 5.923]], "Ge": [[5.996, 3.423, 0.939], [8.074, 1.587, 11.126], [3.639, 10.831, 6.339], [9.76, 10.506, 3.533]], "O": [[9.029, 8.584, 0.846], [8.674, 5.309, 0.462], [4.567, 4.445, 4.834], [3.959, 7.13, 8.99], [10.989, 4.854, 10.552], [5.59, 8.483, 7.39], [0.964, 1.039, 5.362], [2.293, 1.777, 0.049], [9.111, 2.859, 10.44], [2.121, 7.219, 4.578], [6.307, 8.057, 9.848], [6.703, 10.796, 8.268], [9.857, 1.026, 3.883], [6.162, 6.03, 8.228], [3.583, 1.643, 2.33], [10.899, 3.246, 4.641], [6.511, 9.367, 0.937], [1.089, 6.948, 6.669], [2.746, 5.434, 6.052], [5.496, 4.142, 2.45], [9.862, 1.551, 6.497], [10.287, 3.428, 1.482], [8.644, 7.673, 4.553], [0.731, 9.24, 7.958], [7.911, 1.904, 7.688], [7.304, 2.32, 1.354], [7.321, 5.716, 6.193], [11.031, 1.321, 0.579], [1.333, 4.867, 3.127], [3.067, 9.825, 5.022], [3.052, 10.473, 7.933], [4.32, 7.806, 0.309], [6.236, 3.912, 7.266], [5.276, 1.934, 3.958], [10.94, 10.104, 2.341], [1.544, 8.557, 2.386], [4.47, 10.935, 3.412], [1.673, 10.546, 1.068], [4.633, 2.701, 0.174], [2.783, 4.066, 1.425], [10.891, 7.212, 0.528], [7.742, 9.449, 6.242], [5.363, 10.694, 6.099], [10.077, 9.749, 5.067], [2.267, 2.906, 4.607], [8.215, 10.201, 2.791], [11.114, 6.984, 9.043], [3.272, 1.288, 5.909], [6.756, 1.526, 10.004], [9.689, 6.967, 2.536], [6.477, 4.69, 11.028], [9.834, 7.944, 6.957], [6.841, 6.789, 0.873], [1.117, 11.171, 9.732], [2.97, 6.311, 2.247], [2.432, 8.976, 10.003], [3.915, 3.661, 6.999], [3.976, 8.608, 3.228], [7.098, 3.671, 4.473], [5.257, 1.872, 7.886], [1.993, 6.495, 10.665], [8.873, 3.672, 6.356], [0.875, 2.277, 2.494], [9.041, 5.387, 4.187], [8.513, 11.114, 0.306]], "Si": [[0.117, 7.772, 7.642], [5.585, 3.534, 3.954], [0.367, 6.395, 10.483], [1.226, 0.571, 0.064], [5.947, 8.006, 0.253], [6.387, 9.836, 7.004], [2.658, 7.648, 3.126], [6.661, 1.232, 8.431], [8.12, 4.616, 5.281], [3.165, 7.577, 10.337], [10.663, 1.697, 5.116], [1.829, 9.975, 8.885], [8.054, 9.825, 1.21], [5.501, 7.431, 8.598], [9.738, 4.116, 0.106], [9.058, 8.672, 5.744], [1.011, 3.399, 3.684], [3.275, 2.564, 1.04]]}}, "run_times": ["melt and quench on the learned potential PET-MAD-S 1.6, 6 runs (101 atoms): 9,110 to 13,277 s each on 4 vCPUs (AMD EPYC).", "r²SCAN+rVV10 relaxation in VASP, 6 runs (101 atoms): 341 to 1,080 s each on 16 vCPUs (AMD EPYC, Intel Xeon).", "r²SCAN response to a field in VASP, 4 runs (101 atoms): 912 to 1,961 s each on 16 vCPUs (AMD EPYC, Intel Xeon).", "r²SCAN+rVV10 force constants in VASP, 4 runs (101 atoms): 913 to 1,557 s each on 16 vCPUs (AMD EPYC, Intel Xeon).", "r²SCAN+rVV10 elastic constants in VASP, 6 runs (101 atoms): 1,503 to 2,394 s each on 16 vCPUs (AMD EPYC, Intel Xeon).", "HSE06 levels in VASP, 4 runs (101 atoms): 127 to 172 s each on 16 vCPUs (AMD EPYC, Intel Xeon).", "r²SCAN optical spectrum in VASP, 4 runs (101 atoms): 406 to 581 s each on 16 vCPUs (AMD EPYC, Intel Xeon).", "r²SCAN response to a field in VASP (again, by damped steps, as the Born charges had missed their sum rule), 3 runs (101 atoms): 1,165 to 1,335 s each on 16 vCPUs (Intel Xeon)."]}